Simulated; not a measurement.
{"formula": "Zr2Ru5Si3", "space_group": "Cmc2_1", "property": "electric field gradients and quadrupole couplings", "method": {"name": "r²SCAN", "program": "dft", "known_error": "In our tests on 74 crystals, 83 quadrupole couplings of various elements lay typically 10% from the measured ones, and within 25% four times in five, though small ones can be far off."}, "notes": ["The gradients are for atoms at rest. Vzz is the tensor's principal value of largest size. A coupling is the size of eQVzz/h, for the isotope's tabulated quadrupole moment Q (Stone, IAEA, INDC(NDS)-0833, 2021). A site's number counts its element's sites in the structure's order."], "caution": "Some of these results are doubtful; see the notes after them.", "structure": {"cell": {"a": 4.058, "b": 23.655, "c": 6.177}, "sites": [["Zr", "4a", 0, 0.0154, 0], ["Zr", "4a", 0, 0.3267, 0.0095], ["Ru", "4a", 0, 0.0995, 0.3463], ["Ru", "4a", 0, 0.2053, 0.2284], ["Ru", "4a", 0, 0.2082, 0.8048], ["Ru", "4a", 0, 0.3722, 0.509], ["Ru", "4a", 0, 0.4451, 0.1539], ["Si", "4a", 0, 0.1094, 0.7449], ["Si", "4a", 0, 0.273, 0.5138], ["Si", "4a", 0, 0.4516, 0.7736]], "relaxed_in": "r²SCAN", "starting_structure": "a calculated one from the Alexandria database"}, "values": {"sites": {"Zr1": {"Vzz_1e21_V_per_m2": 1.47, "asymmetry": 0.67, "isotope": "91Zr", "quadrupole_coupling_size_MHz": 6.24, "highest_NQR_line_MHz": 1.75}, "Zr2": {"Vzz_1e21_V_per_m2": 5.86, "asymmetry": 0.72, "isotope": "91Zr", "quadrupole_coupling_size_MHz": 24.9, "highest_NQR_line_MHz": 6.9}, "Ru1": {"Vzz_1e21_V_per_m2": 3.05, "asymmetry": 0.86, "Vzz_axis": "towards a neighbouring Si", "isotope": "101Ru", "quadrupole_coupling_size_MHz": 33.9, "highest_NQR_line_MHz": 9.18}, "Ru2": {"Vzz_1e21_V_per_m2": 4.16, "asymmetry": 0.49, "Vzz_axis": "at 69° to its shortest bond (to Si)", "isotope": "101Ru", "quadrupole_coupling_size_MHz": 46.3, "highest_NQR_line_MHz": 13.3}, "Ru3": {"Vzz_1e21_V_per_m2": 5.42, "asymmetry": 0.12, "Vzz_axis": "at 53° to its shortest bond (to Si)", "isotope": "101Ru", "quadrupole_coupling_size_MHz": 60.3, "highest_NQR_line_MHz": 18.0}, "Ru4": {"Vzz_1e21_V_per_m2": -3.23, "asymmetry": 0.18, "Vzz_axis": "along b (towards a neighbouring Si)", "isotope": "101Ru", "quadrupole_coupling_size_MHz": 36.0, "highest_NQR_line_MHz": 10.7}, "Ru5": {"Vzz_1e21_V_per_m2": -5.14, "asymmetry": 0.0, "Vzz_axis": "at 63° to its shortest bond (to Si)", "isotope": "101Ru", "quadrupole_coupling_size_MHz": 57.1, "highest_NQR_line_MHz": 17.1}, "Si1": {"Vzz_1e21_V_per_m2": 1.46, "asymmetry": 0.6}, "Si2": {"Vzz_1e21_V_per_m2": -1.6, "asymmetry": 0.45}, "Si3": {"Vzz_1e21_V_per_m2": -0.83, "asymmetry": 0.99}}}, "ground_state": {"method": "r²SCAN", "program": "dft", "energy_above_hull_meV_per_atom": 50, "magnetic_order": "none"}, "notes_on_the_results": {"notes": ["By Löwdin's projections, Ru2's d orbitals hold 7.42 electrons, and dxy + dx²−y² − (dxz + dyz)/2 − dz² is +0.06, with z along the axis of Vzz; Ru3's d orbitals hold 7.50 electrons, and dxy + dx²−y² − (dxz + dyz)/2 − dz² is +0.06, with z along the axis of Vzz; Ru5's d orbitals hold 7.48 electrons, and dxy + dx²−y² − (dxz + dyz)/2 − dz² is −0.02, with z along the axis of Vzz. These counts move charge from anions to cations, so they compare only between sites with like neighbours, and to about 0.03 electron. A positive imbalance makes Vzz more positive, but uneven p orbitals, which aren't counted, often outweigh it.", "At Zr1, Zr2, Si1, Si2 and Si3, a coarser mesh of k-points may change the gradient by up to a quarter, or by 0.04 × 10²¹ V/m² where it is small.", "Where the asymmetry is near 1, Vzz's sign and axis say little."]}, "run_times": {"this_property": ["r²SCAN single point with electric field gradients, 2 runs (20 atoms): 29 s (336 k-points) and 45 s (640 k-points) on 16 vCPUs (AMD EPYC).", "r²SCAN single point (20 atoms, 336 k-points): 37 s on 16 vCPUs (AMD EPYC).", "Together these used 30 vCPU-minutes."]}}